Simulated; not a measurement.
{"formula": "CsBi(SeO4)2", "space_group": "R-3", "property": "lattice thermal conductivity", "of": {"temperature_K": 600}, "method": {"name": "the phonons' Boltzmann equation with three-phonon, four-phonon and isotope scattering, and wave-like tunnelling between branches, on forces from r²SCAN", "program": "The DFT code, phono3py 4.13 and FourPhonon 1.3, with our own scripts for the force constants", "known_error": "In our tests near 300 K, some in PBEsol, crystals that were too anharmonic for this method or had imaginary modes came out at 0.3 to 4 times the measured value."}, "notes": ["The crystal is taken as perfectly ordered, and any mixing of its elements on one kind of site, as in a solid solution, would usually lower the conductivity, and greatly if their masses differ widely.", "An element's sites are numbered in the order in which the structure lists them.", "Wavevectors q are in the reciprocal axes of the conventional cell.", "The vibrations are calculated without spin–orbit coupling, which can shift them with such heavy atoms.", "The remaining notes are on the crystal's structure and ground state.", "With spin–orbit coupling a gap in r²SCAN is usually too narrow, so it needn't be nearer the real one than the gap without."], "caution": "Some of these results are doubtful; see the notes after them.", "values": {"conductivity_W_per_m_K": null}, "structure": {"cell": {"a": 5.341, "c": 26.951}, "sites": [["Cs", "3a", 0, 0, 0], ["Bi", "3b", 0, 0, 0.5], ["Se", "6c", 0, 0, 0.24], ["O", "6c", 0, 0, 0.3], ["O", "18f", 0.0027, 0.2931, 0.2187]], "relaxed_in": "r²SCAN", "starting_structure": "a calculated one from the Alexandria database"}, "ground_state": {"method": "r²SCAN", "program": "dft", "energy_above_hull_meV_per_atom": 0, "magnetic_order": "none"}, "notes_on_the_results": {"notes": ["The conductivity isn't settled, since at 600 K the calculated widths of its phonons are on average 61.5% of their frequencies, counting none as over 100%, and we trust this perturbation theory only up to 8%. Without four-phonon scattering, whose calculated rates are unsure once they are so high, the mean width would be 33.1%. The fitted force constants give no imaginary phonon.", "The solution itself came to 1.55 W/(m K), as a mean over directions. That and the figures below may be far off, and count as no values. In our tests, crystals that were too anharmonic mostly came out at 0.4 to 0.9 times their measured conductivities, but CuI at 4 times. The force constants were fitted to the forces in 118 randomly displaced supercells, with Born charges found by perturbation theory with r²SCAN.", "By direction, the solution came to 1.24 W/(m K) in the plane of a and b, and 2.19 along c.", "The heat capacity is 2.05 MJ/(m³ K). In displacements as large as classical thermal motion's, the cubic forces are 23% of the harmonic ones. The strongest bonds set that figure, which says little of a loosely held atom. Over all the modes, most of which carry little heat, the phonons' widths are on average 61.5% of their frequencies, and would be 33.1% without four-phonon scattering. Four-phonon collisions make 66% of the scattering of those that carry the heat.", "Half of the heat is carried by phonons below 144 cm⁻¹, and nine tenths below 785, in a spectrum that reaches 958 and whose widest gap runs from 432 to 767. Half is carried by free paths of over 0.07 nm, in modes that hold 11% of the heat capacity. Half is carried by phonons that are faster than 1.2 km/s, and half by those that live longer than 0.06 ps. These medians follow whichever modes still carry the heat, so more scattering can raise them.", "By frequency, in steps of 100 cm⁻¹ from zero, the shares of the heat are 48, 6, 9, 15, 11, 0, 0, 3 and 5%, with 3% above 900. By branch, counted from the lowest at each wavevector, the first 6 carry 11, 9, 9, 7, 3 and 4%, and the other 30 together 57%.", "These are the 8 modes with the largest shares of the heat on this mesh of 729 wavevectors, each with its number of equivalent wavevectors, its frequency, speed and lifetime, and their joint share: branch 1 at q = (1/9, 0, 0), ×6, 13 cm⁻¹, 2.0 km/s, 0.14 ps, 1.0%; branch 2 at q = (1/9, 0, 0), ×6, 14 cm⁻¹, 2.4 km/s, 0.10 ps, 1.0%; branch 4 at q = (1/9, 0, 0), ×6, 24 cm⁻¹, 2.9 km/s, 0.06 ps, 0.9%; branch 1 at q = (1/9, 0, 1/3), ×6, 8 cm⁻¹, 1.7 km/s, 0.18 ps, 0.8%; branch 3 at q = (0, 0, 1/3), ×2, 8 cm⁻¹, 1.8 km/s, 0.81 ps, 0.7%; branch 16 at q = (1/9, 0, 1/3), ×6, 166 cm⁻¹, 3.8 km/s, 0.04 ps, 0.5%; branch 16 at q = (1/9, 0, 2/3), ×6, 153 cm⁻¹, 3.5 km/s, 0.04 ps, 0.5%; branch 16 at q = (0, 1/9, 1/3), ×6, 166 cm⁻¹, 3.7 km/s, 0.04 ps, 0.5%. The modes nearest Γ also stand for the longer waves that the mesh misses, so their shares, and those of the lowest frequencies, depend on the mesh. The four-phonon rates are sampled at random, so the lifetime and share of a mode that is scattered mostly that way can be far off.", "It would be 7% higher without four-phonon scattering, the same with one isotope of each element, and the same by relaxation times. Tunnelling between modes gives 99% of it, or 1.5 W/(m K), which is left out of the shares of the heat above. In grains of 100 nm, whose walls scatter every phonon, it is 1.55 W/(m K), or 100% as much. That includes 1.5 W/(m K) of tunnelling, which was calculated again with the walls' scattering added to the modes' widths. Of the heat in those grains, tunnelling aside, half is carried below 144 cm⁻¹ and nine tenths below 785, and the lowest three branches carry 29%. With tunnelling, the conductivity within such a grain is 1.24 W/(m K) along a, 1.24 along b and 2.19 along c. Tunnelling isn't calculated again for the mean values without four-phonon scattering and with one isotope of each element, but is held at 1.5 W/(m K).", "By the fitted force constants, the lowest optical mode at Γ is 16 cm⁻¹, with 60% of its kinetic energy on O (44% on O2 and 16% on O1), 27% on Cs and 12% on Bi; and the lowest mode of the waves that double the cell, at q = (0, 1/2, 1), is 4 cm⁻¹, with 33% of its kinetic energy on Bi, 28% on O (22% on O2), 26% on Se and 13% on Cs. Under 40 cm⁻¹ the fit can be off by tens of cm⁻¹, and can hide a weak instability. A mode can be low because its atoms are heavy, so these shares needn't show which atom is held most loosely.", "At 600 K its phonons are strongly damped. Heat then also shifts their frequencies, which is left out, and can change the value by a third or more.", "In its harmonic spectrum, by frozen waves, a mode at Γ or on the zone's boundary is too soft, beside the calculation's noise, to be sure of its frequency or that it's real.", "The remaining notes are on the crystal's structure and ground state.", "Without spin–orbit coupling, a wide gap in r²SCAN of an oxide of Bi is typically within about 10% of the measured edge of absorption."]}, "run_times": {"this_property": ["Drawing of randomly displaced supercells: 1 s on 4 vCPUs (AMD EPYC).", "r²SCAN single point, 70 runs: from 4 s (60 atoms, 4 k-points) to 25 s (60 atoms, 6 k-points) on 16 vCPUs, summing to 13 min.", "r²SCAN single point, 52 runs: from 17 s (48 atoms, 3 k-points) to 47 s (48 atoms, 6 k-points) on 4 vCPUs (Intel Xeon), summing to 23 min.", "r²SCAN DFPT permittivity and Born charges with their ground state (12 atoms, 49 k-points, further k-points of its own for the field's response): 6 s on 16 vCPUs (AMD EPYC).", "phono3py and FourPhonon, phonon Boltzmann transport with three-phonon scattering and randomly sampled four-phonon processes, after a fit of force constants to given forces (12 atoms, 729 three-phonon q-points): 4.3 min on 16 vCPUs (AMD EPYC).", "Together these used 6.2 vCPU-hours."]}}